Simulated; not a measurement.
{"formula": "Sc4InSe6", "space_group": "Cmcm", "property": "relaxed structure and formation energy", "method": {"name": "r²SCAN", "program": "dft", "known_error": "On compounds other than oxides and halides in our tests, it missed measured formation enthalpies by 0.06 eV per atom and volumes by 1.6% on average. Its competing phases and elements may have used any of our builds. Put on one zero, their energies agreed within 0.13 meV per atom in nine of ten, but about one magnetic run in fifty ended in another state."}, "notes": ["A learned potential took the relaxation's first steps, and DFT finished it. No distortion of lower symmetry was looked for, except any that an order of spins or orbitals brings, so the crystal may be unstable against one.", "The hull is built from a list of measured and predicted phases of these elements, in the same method. Most of those were relaxed by a learned potential and then loosely by DFT, which in a few left the potential's cell as it was.", "In our tests the cohesive energies of 22 transition metals missed by 0.4 eV per atom on average, and a compound carries its elements' errors in proportion.", "The states at the Fermi level are averaged over about 0.1 eV.", "A label such as Sc1 counts that element's sites, in the structure's order.", "Our list of phases has no other structure of this formula, so none was compared."], "structure": {"cell": {"a": 3.901, "b": 12.982, "c": 20.413}, "sites": [["Sc", "8f", 0, 0.0895, 0.1302], ["Sc", "8f", 0, 0.3656, 0.0409], ["In", "4c", 0, 0.8268, 0.25], ["Se", "4a", 0, 0, 0], ["Se", "4c", 0, 0.1553, 0.25], ["Se", "8f", 0, 0.273, 0.5816], ["Se", "8f", 0, 0.4572, 0.1544]], "relaxed_in": "r²SCAN", "before_relaxation": {"source": "a calculated one from the Alexandria database", "space_group": "Cmcm", "cell": {"a": 3.909, "b": 13.005, "c": 20.457}, "sites": [["Sc", "8f", 0, 0.0885, 0.1295], ["Sc", "8f", 0, 0.3647, 0.0403], ["In", "4c", 0, 0.8258, 0.25], ["Se", "4a", 0, 0, 0], ["Se", "4c", 0, 0.1526, 0.25], ["Se", "8f", 0, 0.2725, 0.5827], ["Se", "8f", 0, 0.4556, 0.1546]]}}, "values": {"formation_energy_eV_per_atom": -1.677, "energy_above_hull_meV_per_atom": 114, "cohesive_energy_eV_per_atom": 4.74, "band_gap_eV": 0.0, "states_at_fermi_level_per_eV_per_atom": 0.28, "unenhanced_sommerfeld_coefficient_mJ_per_K2_per_mol_of_atoms": 0.66, "density_g_per_cm3": 4.94, "volume_Å3_per_atom": 23.5, "magnetic_order": "none", "dimensions_of_bonding": 3, "is_polar": false, "nearest_neighbours_Å": {"Sc–Se": 2.59, "In–Se": 2.96}, "neighbours": {"Sc1 and Sc2": "6 Se at 2.59 to 2.90 Å [ScSe₆ octahedron, uneven bonds, angles 85 to 97°]", "In": "6 Se (2 at 2.96 and 4 at 3.24 Å) [InSe₆ trigonal prism; 2 more Se at 3.67 Å]", "Se1": "6 Sc (4 at 2.75 and 2 at 2.90 Å)", "Se2": "2 Sc at 2.59 Å (142° apart) and 2 In at 2.96 Å", "Se3": "5 Sc (3 at 2.78 and 2 at 2.82 Å)", "Se4": "3 Sc (1 at 2.60 and 2 at 2.65 Å) and 2 In at 3.24 Å"}, "shortest_distances_of_other_pairs_Å": {"Sc–Sc": 3.87, "In–In": 3.9}, "lowest_mixture_of_other_formulas": [{"formula": "Sc2Se3", "space_group": "Fddd", "share_of_atoms": 0.909, "formation_energy_eV_per_atom": -1.97, "structure_is_from": "the Materials Project"}, {"formula": "In", "share_of_atoms": 0.091}], "energy_above_that_mixture_meV_per_atom": 114}, "notes_on_the_results": {"notes": ["Through its 6 Se, Sc1 shares edges with 7 Sc and 1 In, and corners with 4 Sc (Sc–Se–Sc 142 to 180°) and 4 In. Through its 6 Se, Sc2 shares edges with 10 Sc, and corners with 4 Sc (Sc–Se–Sc 177 to 180°) and 2 In. Through its 6 Se, In shares faces with 2 In, edges with 2 Sc, and corners with 12 Sc.", "The formation energy is relative to hcp Sc (ferromagnetic in r²SCAN, unlike the real metal; the moments lower that metal by about 40 meV per Sc atom), tetragonal In and trigonal Se.", "No lower state came from starting with parallel or opposed spins."]}, "run_times": {"relaxation_and_ground_state": ["The learned potential PET-MAD, first guess at the structure, which DFT may not use (22 atoms): 11 s on 4 vCPUs (AMD EPYC).", "r²SCAN single point, 12 runs: from 26 s (22 atoms, 24 k-points, spin-polarised) to 8.5 min (22 atoms, 96 k-points, spin-polarised, light settings) on 4 vCPUs, summing to 26 min.", "r²SCAN relaxation (22 atoms, 80 k-points, 6 steps): 96 s on 4 vCPUs (AMD EPYC 9R45).", "r²SCAN single point with band energies (22 atoms, 80 k-points, bands at 112 k-points): 92 s on 4 vCPUs (Intel Xeon 6975P-C).", "Together these used 2.0 vCPU-hours."]}}